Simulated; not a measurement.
{"step": "NH3* + O* → NH2* + OH*", "face": "θ-CuAl₂(001)", "about": "Part of a network of reactions for the thermal atomic layer deposition of CuAl2 on itself. The slab was cut from the crystal at rev-vdW-DF2's lattice (a = 6.044, c = 4.870 Å), and is 7.1 Å thick, with its lowest 55% of atoms held and Al outermost. In rev-vdW-DF2 it had the lowest surface energy of 29 endings of 9 low-index faces that aren't polar, each in its smallest cell, at chemical potentials midway between those of the film's equilibria with its two neighbouring solids. In rev-vdW-DF2's tests of this slab with Cl, CO and an adatom, a finer k-mesh than the energies' moved an energy of adsorption by up to 0.07 eV (5.8%), a wider cell (where the site was the same) by 0.02 eV (1.8%), and more held layers by 0.10 eV (8.0%), where the percentages are of those energies' mean size. The film is taken to be this form of the crystal, though it may grow in another, or be amorphous.", "method": "Plane-wave PAW DFT in our DFT code. rev-vdW-DF2 made the structures and vibrations, from starts that learned potentials proposed, and r²SCAN+rVV10, optB88-vdW and RPBE are single points on those structures. optB88-vdW is close kin to rev-vdW-DF2, so their agreement shows little, and RPBE has no dispersion, so it binds large fragments too weakly. A star marks what is adsorbed. Each fragment is alone in its cell on a clean face, where a film that grows is crowded and rough. Energies are electronic, with no zero-point energy unless they say so. The slab is Al64Cu24, with its lowest 48 atoms held, in a cell of 1.46 nm² by 22.5 Å, with a dipole correction. Its k-mesh is 3×3 for structures and 3×3 for energies, which are extrapolated from a Gaussian smearing of 0.2 eV. Each energy had a search for lower electronic states. rev-vdW-DF2's also tested for a magnet, and the other methods have spin only where it found one. Wavenumbers are with the slab held still, so by the reduced mass the stretch of a bond to one of its atoms is too low, by up to about half where that atom is much the lighter. Reactants and products are each at their lowest found, and apart, from runs that aren't among those timed here. Atoms count as bonded within 1.22 times the sum of their covalent radii plus 0.1 Å, and hollows of different stacking aren't told apart.", "search": "The learned potential PET-MAD began 18 scans and 40 guesses with the bonds half made, and refined the lowest, which it also tried at 24 other places. Another learned potential climbed from 32 copies of the lowest tops. DFT tried 2 of the lowest paths, and a lower one may exist. Moves between sites and conformers are taken to be faster than the step. One calculator jumped between all these structures, which is the likely cause of any warning on its trajectory's energy.", "known_errors": ["Against 15 barriers of small molecules on Ru, Rh, Ir and NiAl, derived from measurements (three are those of functionals that match molecular beams, one of them RPBE), the mean absolute error was 0.41 eV (46% of the mean size) in rev-vdW-DF2, 0.50 (55%) in r²SCAN+rVV10, 0.35 (39%) in optB88-vdW and 0.16 (18%) in RPBE. On average rev-vdW-DF2 put the 7 from the gas 0.56 eV (77%) too low, the 5 splittings on the surface 0.29 eV (31%) too low and the 3 recombinations 0.28 eV (22%) too high. In rev-vdW-DF2, 29 differences between them of over 0.2 eV (0.87 on average) were 58% off, and 86% had the right sign. So rev-vdW-DF2 missed our pass mark (0.2 eV and 25%, with differences under 50% off and 85% right in sign). RPBE met it. Trends between faces are barely tested. No measured case had a halogen, a precursor or a large ligand, or was on Mo or a silicide.", "A random 162 steps were searched again on PET-MAD alone, about three times as hard and from another seed. In rev-vdW-DF2 its top was over 0.1 eV lower (about 14% of a typical barrier) in 24, and that much higher in 11. Only 10 of the lower ones were converged saddles that lead to the products, and those were at most 0.5 eV lower.", "As a test of the program alone, VASP made r²SCAN+rVV10 single points on the same structures for 1099 steps of smaller fragments without spin. Its barriers differed from our DFT code's by a mean 0.004 eV (0.6% of their mean size), and by at most 0.03."], "outcome": "The top is a saddle that was converged on DFT's forces, with a negative curvature along its mode. DFT relaxations from its two sides gave the structures before and after it. Those could stop at 0.05 eV/Å, so either may be a shelf and no true minimum.", "top_above_the_reactants_eV": {"r²SCAN+rVV10": 0.8, "optB88-vdW": 1.0, "RPBE": 1.01}, "reaction_energy_eV": {"rev-vdW-DF2": 0.28, "r²SCAN+rVV10": -0.01, "optB88-vdW": 0.34, "RPBE": 0.36, "range": "0.37 eV, 149% of their mean size (0.35 eV without RPBE)", "signs": "too near zero to tell"}, "rates": {"about": "By transition-state theory, at kT/h over the highest in free energy of the top and the two sides, with no tunnelling, diffusion or count of equivalent paths. Where two fragments meet, a constant is per site, and is to be multiplied by both coverages. The adsorbate's atoms vibrate harmonically on a rigid slab, with imaginary modes and those under 50 cm⁻¹ raised to that, which understates the entropy of what is loosely bound.", "°C": [200, 300, 400], "forward": {"rev-vdW-DF2_zero_point_change_to_the_top_eV": -0.06, "rev-vdW-DF2_prefactor_over_the_top_at_300_°C_per_s": "1.7e+12", "log10_rate_constant_per_s": {"rev-vdW-DF2": [2.7, 4.4, 5.6], "r²SCAN+rVV10": [4.4, 5.8, 6.8], "optB88-vdW": [2.2, 4.0, 5.3], "RPBE": [2.2, 4.0, 5.2], "range": [2.2, 1.8, 1.6], "range_without_RPBE": [2.2, 1.8, 1.5]}}, "backward": {"rev-vdW-DF2_zero_point_change_to_the_top_eV": -0.04, "rev-vdW-DF2_prefactor_over_the_top_at_300_°C_per_s": "9.5e+12", "log10_rate_constant_per_s": {"rev-vdW-DF2": [6.1, 7.4, 8.2], "r²SCAN+rVV10": [4.7, 6.2, 7.2], "optB88-vdW": [6.2, 7.5, 8.3], "RPBE": [6.4, 7.6, 8.4], "range": [1.7, 1.4, 1.2], "range_without_RPBE": [1.5, 1.3, 1.1]}}}, "in_rev-vdW-DF2": {"apart": {"NH3*": "N to 1 Al", "O*": "O to 3 Al", "NH2*": "N to 2 Al", "OH*": "O to 2 Al"}, "along_the_path": {"before": {"eV_against_the_top_on_the_structures_mesh": -1.05, "parting_N1–H2_Å": 1.05, "forming_H2–O5_Å": 1.8, "bonded": "N to 1 Al; O to 2 Al"}, "top": {"eV_against_the_top_on_the_structures_mesh": 0.0, "parting_N1–H2_Å": 2.59, "forming_H2–O5_Å": 0.98, "bonded": "N to 1 Al; O to 2 Al"}, "after": {"eV_against_the_top_on_the_structures_mesh": -0.6, "parting_N1–H2_Å": 3.87, "forming_H2–O5_Å": 0.98, "bonded": "N to 2 Al; O to 2 Al"}}, "at_the_top": {"bonds_to_the_slab_Å": {"N1–Al(s)": [1.84], "O5–Al(s)": [1.9, 1.91]}, "own_bonds_Å": {"N1–H3": 1.02, "N1–H4": 1.02, "H2–O5": 0.98}, "bader_charge_e": -1.76, "bader_charges_e": {"N1": -1.5, "H2": 0.57, "H3": 0.35, "H4": 0.35, "O5": -1.53}, "work_function_eV": {"clean": 4.06, "with_it": 3.71}, "largest_move_of_a_slab_atom_Å": 0.22, "wavenumbers_cm-1": "171i 141 187 332 395 429 439 528 593 611 890 1487 3388 3446 3489", "structure_Å": "N1 0.00 0.00 1.68; H2 -1.83 1.83 1.74; H3 -0.46 -0.72 2.23; H4 0.72 0.47 2.23; O5 -2.41 2.40 1.18; Al(s) -0.35 0.35 -0.10; Al(s) -3.50 1.41 -0.03; Al(s) -1.43 3.47 -0.05"}}, "run_times": ["a search for a fragment's poses with the learned potential PET-MAD (92 atoms): 205 s on 16 vCPUs (AMD EPYC).", "a search for a step's saddles with the learned potential PET-MAD (93 atoms): 1,198 s on 16 vCPUs (AMD EPYC).", "rev-vdW-DF2 search for a saddle and its ends in our DFT code, with the learned potential PET-MAD choosing the steps, 2 runs (93 atoms): 217 to 1,134 s each on 16 vCPUs (AMD EPYC).", "rev-vdW-DF2 relaxation of a slab in our DFT code (88 atoms): 45 s on 16 vCPUs (AMD EPYC).", "rev-vdW-DF2 single point on a slab in our DFT code, with a search for lower electronic states, 3 runs (88 to 93 atoms): 23 to 391 s each on 16 vCPUs (AMD EPYC).", "r²SCAN+rVV10 single point on a slab in our DFT code, with a search for lower electronic states, 2 runs (88 to 93 atoms): 96 to 140 s each on 16 vCPUs (AMD EPYC).", "optB88-vdW single point on a slab in our DFT code, with a search for lower electronic states, 2 runs (88 to 93 atoms): 29 to 53 s each on 16 vCPUs (AMD EPYC).", "RPBE single point on a slab in our DFT code, with a search for lower electronic states, 2 runs (88 to 93 atoms): 28 to 39 s each on 16 vCPUs (AMD EPYC).", "searches for saddles and their ends with a learned potential, and not DFT (93 atoms): 27 s on one shared H100.", "rev-vdW-DF2 force constants of an adsorbate by finite differences in our DFT code (93 atoms): 891 s on 16 vCPUs (AMD EPYC)."]}